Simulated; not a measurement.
{"material": "amorphous La₂Hf₂O₇", "defect": "B in place of Hf", "method": "These results are calculated by density functional theory, in the hybrid HSE06 unless a key names another functional. The film is modelled by 6 periodic cells, with no surface, which were chosen from 8 for a low energy and a wide gap. First the learned potential PET-MAD-S 1.6 quenched them from the melt at about 80 K/ps, with springs to keep hot anions from pairing. r²SCAN then aged each by keeping whichever of over 100 local disturbances lowered it, and r²SCAN+rVV10 relaxed it to zero stress. Plain r²SCAN then relaxed its atoms once more. Each site is a random Hf atom of a cell. The film only relaxes about the defect, and isn't melted or annealed with it, so an impurity that was there during growth may be bonded otherwise. Our plane-wave PAW DFT code relaxed each charge at fixed volume and spin, first in r²SCAN (500 eV) from distorted starts and from the neighbouring charges' structures, and then in HSE06 (450 eV) from the best of those, at Γ. Spin–orbit coupling and zero-point motion are left out. Charged cells have Kumagai and Oba's correction, and vertical levels that of Gake et al., both in our own code, with the film's dielectric constants from perturbation theory in r²SCAN, at Γ in one to three of its cells.", "known_error": "In our tests, mostly on vacancies, H and main-group guests in oxides and nitrides, a site's thermodynamic level in HSE06 moved by 0.05 eV in VASP at the same structures (root mean square), by 0.2 in a cell four times as large, and by 0.2 with 60% more starts, which moved a mean of six sites by 0.1. Most hardly moved, and a few by 1 eV or more. Those starts moved HSE06's vertical levels by 0.4 eV, and formation energies in both HSE06 and r²SCAN by 0.2, apart from two sites in Si₃N₄. Where we compared them, HSE06's gaps of such cells lay from about 1.5 eV under measured ones (SiO₂ and AlN) to about 1 over (Nb₂O₅), so whether a level near an edge is in a real film's gap isn't settled.", "check_against_measurements": "In HSE06, eleven vertical levels in amorphous oxides were 0.9 eV from measured absorption, photoemission and detrapping energies (root mean square), which misses our bar of 0.6, though an absorption also has the attraction that these leave out. The error in a change was 1.2 eV, against 2.1 for predicting none. HSE06's thermodynamic levels in two silicate glasses failed against redox potentials in melts: under 80% of pairs were in order, and changes were worse than predicting none. A melt compensates each charge and these cells don't, and the errors follow the defect's charge, by about 1 eV for each unit.", "definitions": "A level is the Fermi level at which two relaxed charges are equal in energy, whatever barrier lies between them. A vertical level keeps the atoms of its first charge, and has no attraction between electron and hole. Each method's edges are its own highest filled and lowest empty levels of the same cell with nothing added. They can be tail states, and they and the film's own traps can lie on the miscoordinated atoms that a fast quench leaves. U is the level at which a charge gains an electron less that at which it loses one. It is given only at sites where every carrier is on or beside the defect, and the spin on the B changes in both steps with no bond between anions made or broken, so its mean needn't be the difference of the mean levels. A carrier counts as spread if under about half of it lies in a sphere of 15 atoms' volume. So small a cell can't hold a shallow, hydrogen-like state. A state with no unpaired electron is spin-restricted. Each method has its own state of each charge, which is the lowest that it found, except that one with a spread carrier has to be 0.7 eV lower to count, and one with a carrier trapped elsewhere 0.5 eV. Charges that weren't tried can be lower, as the film itself can trap further carriers. A bond is any contact within 0.45 Å of the covalent radii's sum that no third atom bridges at over 80°. Formation energies have the Fermi level at the method's own valence edge, and exchange atoms with α-rhombohedral B and hcp Hf. They leave out what the glass itself gained, where undoing the defect shows a gain. If the B held all the change, its formal valence would be the charge plus 4. An atom's spin or share is that in its Voronoi cell.", "charges_tried": ["0", "−1"], "site": "6 of 6", "place_angstrom": [4.25, 6.59, 11.87], "bonds_of_the_Hf_that_was_there_in_r2scan": "O at 1.97, O at 2.02, O at 2.11, O at 2.11, O at 2.18, O at 2.24 Å", "the_host_cells_atoms_by_number_of_bonds_in_r2scan": {"Hf": {"5": 4, "6": 14, "7": 2}, "La": {"6": 4, "7": 9, "8": 5, "9": 2}, "O": {"2": 1, "3": 21, "4": 42, "5": 6}}, "structure_before_relaxing_made_from_the_r2scan_host": {"lattice_angstrom": [[11.973, 0.012, -0.016], [0.012, 11.508, 0.212], [-0.016, 0.212, 11.864]], "positions_angstrom": {"Hf1": [10.9, 8.78, 0.99], "Hf2": [3.92, 0.86, 1.84], "Hf3": [9.45, 5.46, 1.8], "Hf4": [9.27, 10.2, 3.89], "Hf5": [8.65, 1.18, 5.83], "Hf6": [7.17, 8.14, 1.82], "Hf7": [6.09, 4.37, 1.38], "Hf8": [9.15, 7.22, 5.05], "Hf9": [11.03, 8.84, 9.64], "Hf10": [0.16, 7.12, 3.67], "Hf11": [0.61, 10.91, 2.6], "Hf12": [4.72, 2.57, 11.09], "Hf13": [8.32, 10.14, 11.08], "Hf14": [2.32, 0.95, 8.49], "Hf15": [7.51, 0.7, 1.78], "Hf16": [5.43, 7.11, 8.13], "Hf17": [0.5, 5.85, 0.44], "Hf18": [10.63, 4.83, 9.7], "Hf19": [2.55, 6.43, 5.72], "La20": [7.87, 6.75, 10.68], "La21": [3.52, 3.91, 7.59], "La22": [8.17, 9.4, 7.57], "La23": [10.73, 2.1, 3.0], "La24": [4.81, 10.02, 10.86], "La25": [6.11, 0.85, 8.06], "La26": [2.03, 1.14, 5.18], "La27": [2.38, 4.13, 2.82], "La28": [5.77, 9.95, 4.69], "La29": [3.11, 8.36, 2.64], "La30": [7.88, 4.62, 7.47], "La31": [3.19, 9.53, 7.08], "La32": [0.95, 2.59, 11.42], "La33": [10.92, 1.36, 8.3], "La34": [1.48, 6.65, 9.14], "La35": [11.65, 9.63, 6.37], "La36": [8.36, 2.73, 11.12], "La37": [5.54, 2.18, 4.71], "La38": [11.76, 4.17, 5.85], "La39": [5.72, 6.07, 4.36], "O40": [1.28, 5.56, 4.44], "O41": [7.33, 2.75, 6.08], "O42": [3.36, 7.13, 7.6], "O43": [3.71, 10.76, 5.29], "O44": [0.57, 4.78, 10.4], "O45": [0.65, 4.05, 1.26], "O46": [6.18, 4.0, 3.33], "O47": [9.81, 8.0, 6.74], "O48": [10.39, 4.13, 7.82], "O49": [10.37, 5.54, 11.78], "O50": [1.6, 6.52, 2.13], "O51": [5.59, 8.24, 2.98], "O52": [10.62, 2.73, 10.26], "O53": [3.95, 7.62, 4.88], "O54": [0.37, 1.1, 1.44], "O55": [0.27, 11.3, 4.45], "O56": [4.21, 1.91, 6.73], "O57": [7.97, 4.56, 0.73], "O58": [7.68, 6.02, 5.65], "O59": [5.67, 0.47, 2.84], "O60": [3.89, 11.07, 8.88], "O61": [7.95, 8.91, 4.85], "O62": [5.5, 5.18, 7.59], "O63": [4.57, 0.56, 11.78], "O64": [6.98, 10.54, 9.57], "O65": [6.76, 0.09, 5.89], "O66": [8.96, 8.67, 9.75], "O67": [10.04, 4.19, 3.05], "O68": [8.24, 6.74, 2.93], "O69": [0.88, 0.83, 9.75], "O70": [9.0, 8.17, 0.66], "O71": [8.63, 1.03, 7.84], "O72": [10.56, 8.61, 4.11], "O73": [3.9, 8.3, 0.52], "O74": [3.51, 2.04, 3.46], "O75": [5.0, 4.6, 11.41], "O76": [1.57, 5.28, 7.17], "O77": [6.25, 2.41, 9.78], "O78": [0.03, 8.04, 11.41], "O79": [7.87, 0.39, 11.73], "O80": [1.45, 2.37, 7.29], "O81": [3.27, 2.47, 9.64], "O82": [7.38, 6.99, 8.41], "O83": [0.79, 8.71, 8.48], "O84": [0.81, 2.84, 4.17], "O85": [2.38, 6.3, 11.37], "O86": [0.66, 8.92, 2.25], "O87": [4.34, 5.53, 1.93], "O88": [7.73, 10.12, 2.48], "O89": [8.55, 4.74, 9.77], "O90": [3.21, 2.45, 0.76], "O91": [10.98, 6.78, 9.23], "O92": [10.46, 10.18, 11.24], "O93": [8.55, 0.73, 3.67], "O94": [9.59, 10.79, 5.82], "O95": [1.53, 11.2, 7.26], "O96": [5.04, 7.38, 10.07], "O97": [10.53, 10.5, 2.21], "O98": [6.37, 6.52, 0.77], "O99": [2.69, 10.86, 2.4], "O100": [8.95, 1.99, 1.43], "O101": [11.03, 6.82, 1.89], "O102": [10.78, 6.1, 4.76], "O103": [10.59, 10.38, 8.38], "O104": [6.18, 2.34, 0.9], "O105": [5.63, 8.85, 7.11], "O106": [10.41, 2.08, 5.74], "O107": [6.72, 9.26, 11.9], "O108": [1.3, 8.08, 5.16], "O109": [3.8, 4.85, 5.26], "B110": [4.25, 6.59, 11.87]}}, "gap_in_hse06_ev": 5.37, "gap_in_r2scan_ev": 4.3, "levels": [{"charges": "0/−1", "above_valence_edge_in_hse06_ev": 0.79, "below_conduction_edge_in_hse06_ev": 4.57, "above_valence_edge_in_r2scan_ev": 0.17, "notes_on_hse06": ["Here the spin changes on the atoms beside the B, and hardly on the B itself."]}], "vertical_levels": [{"from_charge": "0", "to_charge": "−1", "above_valence_edge_in_hse06_ev": 2.64, "below_conduction_edge_in_hse06_ev": 2.73}], "states_in_hse06": [{"charge": "0", "unpaired_electrons": 1, "carriers": "on or beside the defect", "lowest_of_the_charges_tried_at_fermi_levels": "below 0.79 eV", "formation_energy_in_r2scan_ev": 6.01, "bonds_of_the_added_B": "O at 1.39, O at 1.39, O at 1.39 Å", "atoms_with_most_spin": [{"atom": "O50", "spin": 0.7, "from_the_added_atom_angstrom": 2.5, "bonds": "Hf at 2.14, Hf at 2.51, La at 2.59, La at 2.73 Å"}, {"atom": "O40", "spin": 0.25, "from_the_added_atom_angstrom": 4.3, "bonds": "Hf at 2.05, Hf at 2.11, La at 2.46, La at 2.63 Å"}], "other_minima": [{"uncorrected_energy_over_this_in_hse06_ev": -0.26, "unpaired_electrons": 1, "carriers": "some trapped elsewhere in the film"}, {"uncorrected_energy_over_this_in_hse06_ev": 0.22, "unpaired_electrons": 1}], "unpaired_electrons_tried_in_either_method": [1], "starts": {"HSE06": 4, "r²SCAN": 10}, "largest_force_ev_per_angstrom": 0.037, "relaxed_positions_of_atoms_that_moved_over_0.15_angstrom": {"Hf3": [9.09, 5.71, 1.61], "Hf4": [9.39, 10.28, 3.97], "Hf5": [8.65, 1.33, 5.75], "Hf6": [7.23, 8.28, 1.94], "Hf7": [5.88, 4.44, 1.09], "Hf12": [4.74, 2.39, 11.03], "Hf16": [5.48, 7.17, 7.93], "Hf17": [0.34, 5.73, 0.48], "Hf19": [2.67, 6.3, 5.72], "La20": [7.54, 6.75, 10.5], "La23": [10.66, 2.45, 2.9], "La24": [4.7, 9.69, 10.93], "La25": [6.05, 0.63, 8.07], "La27": [2.5, 3.99, 2.81], "La28": [5.94, 10.08, 4.71], "La29": [3.15, 8.63, 3.0], "La34": [1.59, 6.66, 9.25], "La39": [5.85, 6.04, 4.09], "O40": [1.37, 5.57, 4.31], "O41": [7.39, 2.96, 5.75], "O43": [3.64, 10.36, 4.94], "O46": [5.55, 4.0, 3.04], "O50": [1.69, 6.57, 2.43], "O51": [5.56, 8.45, 2.98], "O53": [4.11, 7.37, 4.85], "O54": [0.19, 1.14, 1.4], "O56": [4.15, 1.76, 6.75], "O57": [7.79, 4.57, 0.34], "O60": [3.84, 10.94, 8.94], "O61": [8.08, 9.04, 5.03], "O63": [4.56, 0.36, 11.82], "O65": [6.73, 0.31, 5.83], "O66": [8.96, 8.52, 9.77], "O67": [9.55, 4.4, 2.86], "O68": [8.57, 7.22, 3.1], "O71": [8.6, 1.24, 7.77], "O72": [10.7, 8.68, 4.3], "O73": [3.68, 7.94, 0.65], "O74": [3.43, 1.9, 3.48], "O75": [5.05, 4.35, 11.16], "O76": [1.7, 5.24, 7.23], "O77": [6.22, 2.18, 9.7], "O82": [7.44, 6.99, 8.2], "O85": [2.33, 6.34, 11.7], "O87": [4.1, 5.68, 1.42], "O88": [7.77, 10.17, 2.62], "O89": [8.55, 4.8, 9.63], "O91": [11.15, 6.71, 9.17], "O93": [8.69, 0.79, 3.62], "O94": [9.68, 10.94, 5.88], "O96": [5.29, 7.6, 9.82], "O98": [6.8, 6.27, 1.67], "O99": [2.57, 10.91, 2.29], "O105": [5.64, 9.0, 7.01], "O106": [10.38, 2.29, 5.59], "O107": [6.7, 9.08, 11.92], "O108": [1.45, 8.04, 5.18], "O109": [3.81, 4.65, 5.29], "B110": [3.38, 6.79, 12.49]}}, {"charge": "−1", "unpaired_electrons": 0, "lowest_of_the_charges_tried_at_fermi_levels": "above 0.79 eV", "formation_energy_in_r2scan_ev": 6.17, "correction_included_in_hse06_ev": 0.3, "bonds_of_the_added_B": "O at 1.38, O at 1.39, O at 1.40 Å", "unpaired_electrons_tried_in_either_method": [0], "starts": {"HSE06": 1, "r²SCAN": 7}, "largest_force_ev_per_angstrom": 0.02, "relaxed_positions_of_atoms_that_moved_over_0.15_angstrom": {"Hf3": [9.08, 5.69, 1.59], "Hf6": [7.2, 8.31, 1.91], "Hf7": [5.88, 4.47, 1.08], "Hf12": [4.72, 2.39, 11.05], "Hf16": [5.49, 7.19, 7.95], "Hf17": [0.37, 5.81, 0.53], "La20": [7.51, 6.78, 10.54], "La21": [3.66, 3.86, 7.68], "La23": [10.73, 2.45, 2.77], "La24": [4.74, 9.75, 10.88], "La25": [6.07, 0.65, 8.03], "La36": [8.24, 2.75, 11.0], "La37": [5.5, 2.33, 4.69], "La38": [11.88, 4.15, 6.01], "La39": [5.81, 6.12, 4.11], "O41": [7.48, 2.96, 5.76], "O45": [0.51, 3.98, 1.37], "O46": [5.69, 4.09, 3.06], "O51": [5.51, 8.48, 2.91], "O53": [3.99, 7.45, 4.73], "O57": [7.81, 4.48, 0.41], "O58": [7.59, 6.13, 5.57], "O61": [8.02, 9.03, 4.96], "O63": [4.54, 0.37, 11.84], "O65": [6.76, 0.3, 5.78], "O67": [9.6, 4.37, 2.82], "O68": [8.37, 7.08, 3.09], "O73": [3.64, 7.89, 0.48], "O75": [5.06, 4.35, 11.16], "O76": [1.71, 5.25, 7.29], "O77": [6.19, 2.17, 9.71], "O82": [7.45, 7.05, 8.22], "O85": [2.37, 6.23, 11.59], "O87": [4.06, 5.71, 1.43], "O91": [11.14, 6.76, 9.19], "O93": [8.73, 0.83, 3.62], "O96": [5.29, 7.63, 9.82], "O98": [6.74, 6.38, 1.34], "O105": [5.63, 9.0, 6.99], "O106": [10.48, 2.12, 5.94], "B110": [3.37, 6.73, 12.38]}}]}